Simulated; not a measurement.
{"formula": "PrAu2Al2", "space_group": "P4/nmm", "property": "electric field gradients and quadrupole couplings", "method": {"name": "r²SCAN", "program": "our DFT code", "known_error": "These runs use's own PAW data, which differ from the ground state's."}, "notes": ["The gradients are for atoms at rest. Vzz is the tensor's principal value of largest size. A coupling is the size of eQVzz/h, for the isotope's tabulated quadrupole moment Q (Stone, IAEA, INDC(NDS)-0833, 2021). A site's number counts its element's sites in the structure's order.", "Spin–orbit coupling is left out, which can move the gradients at and beside Au. In our tests it moved some heavy elements' by next to nothing, and Bi's in Bi₂Se₃ by over half.", "In our tests on five metals of lanthanides with 4f in the core, each relaxed in both codes, our DFT code's and VASP's gradients at atoms other than the lanthanide and Pt differed by up to a quarter, and small ones and their asymmetries by more.", "Any hyperfine field from the 4f moments of Pr is left out.", "The remaining notes are on the crystal's structure and ground state.", "Pr is calculated as trivalent, with its 4f electrons held in the core, so their moment and levels are left out. Its PAW file is pslibrary's, regenerated with an added f projector that was set by agreement with VASP.", "The ground state's values with spin–orbit coupling are our DFT code's without it, plus the changes that VASP finds in r²SCAN, since our DFT code can't add it with our PAW files that hold 4f electrons in the core."], "structure": {"origin_choice": 2, "cell": {"a": 4.416, "c": 10.448}, "sites": [["Pr", "2c", 0.25, 0.25, 0.2494], ["Au", "2a", 0.75, 0.25, 0], ["Au", "2c", 0.25, 0.25, 0.6296], ["Al", "2b", 0.75, 0.25, 0.5], ["Al", "2c", 0.25, 0.25, 0.87]], "relaxed_in": "r²SCAN", "starting_structure": "a calculated one from the Materials Project"}, "values": {"sites": {"Pr": {"Vzz_1e21_V_per_m2": null}, "Au1": {"Vzz_1e21_V_per_m2": -12.2, "asymmetry": 0.0, "Vzz_axis": "along c", "isotope": "197Au", "quadrupole_coupling_size_MHz": 161, "highest_NQR_line_MHz": 80.5}, "Au2": {"Vzz_1e21_V_per_m2": 7.07, "asymmetry": 0.0, "Vzz_axis": "along c (towards a neighbouring Al)", "isotope": "197Au", "quadrupole_coupling_size_MHz": 93.5, "highest_NQR_line_MHz": 46.7}, "Al1": {"Vzz_1e21_V_per_m2": -0.61, "asymmetry": 0.0, "isotope": "27Al", "quadrupole_coupling_size_MHz": 2.16, "highest_NQR_line_MHz": 0.648}, "Al2": {"Vzz_1e21_V_per_m2": 0.0}}}, "ground_state": {"method": "r²SCAN", "program": "our DFT code", "energy_above_hull_meV_per_atom": 0, "magnetic_order_without_4f_moments": "none"}, "notes_on_the_results": {"notes": ["In 10²¹ V/m², Vzz comes out as +5.56 (asymmetry 0.00) at Pr. That isn't given as a value, since the 4f electrons are frozen as a round shell, which leaves out their own gradient.", "By Löwdin's projections in our DFT code, Au1's d orbitals hold 9.60 electrons, and dxy + dx²−y² − (dxz + dyz)/2 − dz² is +0.02, with z along the axis of Vzz; Au2's d orbitals hold 9.53 electrons, and dxy + dx²−y² − (dxz + dyz)/2 − dz² is 0.00, with z along the axis of Vzz. These counts move charge from anions to cations, so they compare only between sites with like neighbours, and to about 0.03 electron. A positive imbalance makes Vzz more positive, but uneven p orbitals, which aren't counted, often outweigh it.", "At Al2, Vzz is under 0.005 in size, and is counted as zero.", "The gradient at Au1 and Au2 is less sure than the known error says. Those of linear gold(I) were 11 to 38% too small, and those of square-planar gold(III) up to 1.9 mm/s off, most of all where the measured one is near zero.", "At Al1, a coarser mesh of k-points may change the gradient by up to a quarter, or by 0.04 × 10²¹ V/m² where it is small."]}, "run_times": {"this_property": ["Our DFT code, r²SCAN single point with electric field gradients (10 atoms, 1,960 k-points): 62 s on 4 vCPUs (Intel Xeon).", "Our DFT code, r²SCAN single point with electric field gradients on a coarser k-mesh as a check (10 atoms, 968 k-points): 36 s on 4 vCPUs (Intel Xeon).", "Our DFT code, r²SCAN single point (10 atoms, 432 k-points): 21 s on 4 vCPUs (AMD EPYC).", "Together these used 7.9 vCPU-minutes."]}}